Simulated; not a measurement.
{"property": "adsorption energy", "adsorbate": "C2H6", "adsorbate_name": "ethane", "adsorbate_formula": "C2H6", "surface": "bare Ru(0001)", "series": ["Adsorption of ethyl compounds, EtX, on bare Ru(0001), changing the head group X", "Adsorption of the C2 hydrocarbons on bare Ru(0001), changing the order of the C–C bond", "Adsorption of C2H6 on the close-packed faces of bare metals, changing the metal", "Adsorption of C2H6 on the metals, nitrides and oxides that meet in selective deposition, changing the surface", "Adsorption of C2H6 on Ru(0001), changing how the surface is ended"], "definition": "The energy of the slab with one adsorbate, less those of the relaxed clean slab and the free adsorbate, so that a negative one means binding. It has no zero-point, thermal or spin–orbit term.", "method": "Plane-wave PAW DFT, with a dipole correction and Gaussian smearing of 0.2 eV, extrapolated to none. r²SCAN+rVV10 relaxed the slabs at a cutoff of 570 eV with a shifted 2×2 mesh, and their energies are single points with a shifted 3×3 mesh. rev-vdW-DF2 and vdW-DF2 each relaxed the lowest structure and its references again, with no search of its own (so a looser form may be lower in it) and with the slab scaled to its own lattice, at 510 eV (570 for vdW-DF2). The free adsorbate is in a box, at Γ with 0.01 eV of smearing. The DFT code's cutoffs are the middle of a smooth edge, and its single points have its search for lower electronic states. The slab's runs have no spin.", "slab": "The slab was cut from the bulk crystal, with 4 atomic layers. The lowest 2 are held at the bulk's places. Its cell has 64 Ru, and one adsorbate on one side, which is 0.99 per nm².", "search": "The learned potential PET-MAD with D3 and another learned potential proposed poses from 240 starts and 48 further moves. DFT took a few steps in 9 trials, and went on to relax 4. The search was for the whole molecule, and didn't look for its reactions, whose products may lie much lower. Starts were put in contact, so a barrier may lie between the gas and a structure here.", "known_errors": "Against 16 measured energies of NH₃ and small organic molecules on Cu, Ag, Au and Pt, r²SCAN+rVV10 failed our check. It missed them by 0.22 eV on average (31% of their mean), always binding too strongly, and changes between like cases by 0.22 eV (42%). The other methods' errors in the energies were 11% in rev-vdW-DF2, 34% in vdW-DF2 and 55% in RPBE (4 cases). Against the RPA on its own structures, on Cu, Ru, Mo and TiN, r²SCAN+rVV10 bound molecules more strongly by 0.42 eV on average (44%, in 38 cases), and atoms and radicals by 0.45 eV (12%, in 17). rev-vdW-DF2 did so by 21% and 13%. In 70 random cases, two searches that were at least as thorough as this one differed by over 0.05 eV in five (by up to 1.2 eV, or about 50%), and in a sixth only one of them found a minimum with the molecule whole. So a lower structure is missed in a few per cent or more. In 25 cases, 1.3 to 2 times the area moved the energy by 0.02 eV on average (1%), and 0.19 at most. On ten metallic faces two more held layers moved CO's and O's energies by 0.06 eV on average (2%), and by 0.13 at most.", "adsorption_energy_eV": {"r²SCAN+rVV10": -0.38, "rev-vdW-DF2": -0.27, "vdW-DF2": -0.22}, "agreement": "The 3 functionals agree on the sign. They span 0.16 eV, or 42% of r²SCAN+rVV10's value.", "in_r²SCAN+rVV10": {"geometry": {"about": "A bond here is a distance within 0.4 Å of the sum of two covalent radii, or 0.3 Å with H, and a partial one within about 0.7 Å.", "binding": "Its H is near enough to the surface's Ru for a long or partial bond.", "bonds_to_the_surface": {"adsorbate H (which had bonds to 1 C) to surface Ru": {"ang": [2.21], "bond_index_ICOBI": [0.04]}}, "height_of_its_lowest_C_over_the_outermost_Ru_ang": 3.07, "its_most_changed_bonds_free_and_adsorbed_ang": {"C–H": [[1.091, 1.113], [1.091, 1.11], [1.091, 1.092], [1.091, 1.092]], "C–C": [[1.522, 1.514]]}, "largest_move_in_the_slab_but_for_H_ang": {"Ru": 0.02}, "shortest_distance_to_its_periodic_images_ang": 7.71}, "parts_of_the_energy_eV": {"straining_the_slab": 0.01, "straining_the_adsorbate": 0.03, "joining_the_two_in_those_shapes": -0.42}, "rVV10's_term_within_the_whole_eV": -0.26, "bader_charges_e": {"net_on_the_adsorbate's_atoms": 0.0, "at_its_closest_bonds_before_and_after": {"adsorbate H (which had bonds to 1 C)": [-0.02, -0.06], "surface Ru": [-0.06, -0.02]}}, "dipole_of_the_free_adsorbate_debye": 0.0, "work_function_clean_and_covered_eV": [5.15, 4.6], "d_band_centre_of_the_clean_site_from_the_fermi_level_eV": {"Ru": -1.59}, "structure": {"about": "In Å, from the slab's nearest atom, with z along the outward normal.", "cell_ang": [[10.788, 0.0, 0.0], [-5.394, 9.343, 0.0], [0.0, 0.0, 27.0]], "adsorbate": ["C 0.59 -0.18 3.05", "C 2.06 0.20 3.08", "H 0.07 0.28 2.19", "H 0.06 0.19 3.93", "H 0.44 -1.26 2.99", "H 2.21 1.28 3.04", "H 2.61 -0.25 2.23", "H 2.56 -0.19 3.97"], "nearest_atoms_of_the_slab": ["Ru 0.00 0.00 0.00", "Ru 2.71 0.00 0.00", "Ru 1.36 2.36 -0.02", "Ru 1.35 -2.36 -0.02", "Ru -1.35 2.35 -0.02", "Ru 4.05 -2.34 -0.02", "Ru -2.70 0.00 -0.02", "Ru 5.41 0.00 -0.02", "Ru -1.35 -2.34 -0.02", "Ru 4.06 2.34 -0.02"]}}, "as_the_other_functionals_relaxed_it": {"rev-vdW-DF2": {"lattice_longer_by_percent": 0.5, "distance_from_its_H_to_Ru_ang": 2.35}, "vdW-DF2": {"lattice_longer_by_percent": 3.6, "binding": "No atom of it is within bonding distance of the surface, and it has no ordinary hydrogen bond.", "distance_from_its_H_to_Ru_ang": 2.86}}, "orbital_levels_from_the_vacuum_eV": {"about": "An empty level within 1.2 eV of the vacuum is left out.", "r²SCAN+rVV10": {"free_adsorbate": {"highest_filled": -8.42}}}, "runs_below": "They are those on the slab with its adsorbate, and any that ran out of memory. The references' had like inputs, and are left out with their warnings. The first steps were stopped after six on purpose, which the DFT code can call a failure.", "run_times": ["relaxations with a learned potential, and not DFT (72 atoms): 12 s on one shared H100.", "search for poses with the learned potential PET-MAD-S 1.6.0 and D3 (72 atoms): 1,142 s on 16 vCPUs (AMD EPYC).", "r²SCAN+rVV10 first steps from several poses in the DFT code, 3 runs (72 atoms): 331 to 1,469 s each on 8 vCPUs (AMD EPYC).", "r²SCAN+rVV10 relaxation, 3 runs (72 atoms): 455 to 965 s each on 8 vCPUs (AMD EPYC).", "r²SCAN+rVV10 single point (72 atoms): 798 s on 8 vCPUs (AMD EPYC).", "rev-vdW-DF2 relaxation (72 atoms): 520 s on 8 vCPUs (AMD EPYC).", "rev-vdW-DF2 single point (72 atoms): 173 s on 8 vCPUs (AMD EPYC).", "vdW-DF2 relaxation (72 atoms): 597 s on 8 vCPUs (AMD EPYC).", "vdW-DF2 single point (72 atoms): 144 s on 8 vCPUs (AMD EPYC)."]}